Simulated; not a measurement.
{"formula": "C15H18N4", "space_group": "P-1", "property": "orbital make-up of the electronic states", "method": {"name": "r²SCAN+rVV10, with Löwdin's projections of the states", "program": "our DFT code", "known_error": "In our tests on 61 crystals, our DFT code and VASP agreed within 0.05 eV on a centre and 1 point on a share nine times in ten, but another choice of orbitals often changes a share by 10 to 60% of itself, and typically moves a centre by 0.1 eV, or by 0.3 for an early metal's d and 0.7 for a metal's p."}, "notes": ["Our DFT code projects the states on free atoms' orbitals, made orthogonal by Löwdin's method, and our own script averages over energy, so counts and shares are approximate.", "A shell's centre is the mean energy of the middle 80% of its filled states, over all its element's atoms, and its marks are the means around their 10% and 90% points. Its count includes its share of the bonds, so a formally empty shell has one too.", "Energies are from the valence-band top, and states are counted down to −12 eV. A shell may have gaps between its marks, so its centre is a mean and needn't be a level. Weight in a distant band can pull a mark far out, and the centre too.", "The shares of the highest filled and the lowest empty state are means over any states that are degenerate with them. Those within 0.3 eV can differ, since a flatter band nearby can outweigh that state.", "The rest of the states lies in shells that aren't named, such as most elements' outer s, or in no orbital, as between the atoms.", "The remaining notes are on the crystal's structure and ground state.", "In a crystal of molecules, the gap in r²SCAN+rVV10 was typically 35 to 45% narrower than by G₀W₀ in our tests."], "caution": "Some of these results are doubtful; see the notes after them.", "structure": {"cell": {"a": 8.07, "b": 9.413, "c": 9.306, "alpha": 81.61, "beta": 64.45, "gamma": 84.4}, "sites": [["C", "2i", 0.0117, 0.0144, 0.2852], ["C", "2i", 0.0341, 0.0985, 0.7922], ["C", "2i", 0.0936, 0.1469, 0.1686], ["C", "2i", 0.1105, 0.2319, 0.6755], ["C", "2i", 0.1477, 0.3484, 0.754], ["C", "2i", 0.1526, 0.2564, 0.241], ["C", "2i", 0.2285, 0.4783, 0.6412], ["C", "2i", 0.2596, 0.5052, 0.4842], ["C", "2i", 0.3351, 0.6359, 0.387], ["C", "2i", 0.3524, 0.7116, 0.617], ["C", "2i", 0.3657, 0.6616, 0.2249], ["C", "2i", 0.3804, 0.7441, 0.4541], ["C", "2i", 0.4363, 0.7894, 0.135], ["C", "2i", 0.4501, 0.8741, 0.3619], ["C", "2i", 0.4774, 0.8962, 0.2038], ["H", "2i", -0.0053, 0.197, 0.1229], ["H", "2i", 0.0125, 0.2738, 0.6255], ["H", "2i", 0.0205, 0.3816, 0.8531], ["H", "2i", 0.0373, 0.2905, 0.3482], ["H", "2i", 0.0897, 0.871, 0.1042], ["H", "2i", 0.1126, 0.9543, 0.6123], ["H", "2i", 0.1085, 0.9671, 0.3346], ["H", "2i", 0.1338, 0.0523, 0.839], ["H", "2i", 0.2123, 0.1129, 0.0637], ["H", "2i", 0.2049, 0.352, 0.1553], ["H", "2i", 0.2372, 0.2022, 0.5741], ["H", "2i", 0.2252, 0.4248, 0.4303], ["H", "2i", 0.2401, 0.3067, 0.8102], ["H", "2i", 0.261, 0.2108, 0.2769], ["H", "2i", 0.3333, 0.5802, 0.1706], ["H", "2i", 0.4584, 0.8048, 0.0107], ["H", "2i", 0.4827, 0.9572, 0.4134], ["H", "2i", 0.4682, 0.003, 0.8663], ["N", "2i", 0.2685, 0.5795, 0.851], ["N", "2i", 0.2783, 0.5852, 0.7013], ["N", "2i", 0.3354, 0.6984, 0.8536], ["N", "2i", 0.3885, 0.7829, 0.7129]], "relaxed_in": "r²SCAN+rVV10", "starting_structure": "a measured one from the Crystallography Open Database"}, "values": {"filled_shells": {"C 2p": {"electrons_per_atom": 2.9, "centre_eV": -4.44, "lower_mark_eV": -9.1, "upper_mark_eV": -1.3}, "H 1s": {"electrons_per_atom": 0.7, "centre_eV": -4.68, "lower_mark_eV": -9.5, "upper_mark_eV": -1.8}, "N 2p": {"electrons_per_atom": 3.2, "centre_eV": -4.56, "lower_mark_eV": -10.7, "upper_mark_eV": -1.2}}, "shares_within_0.3_eV_of_the_valence_band_top_percent": {"C 2p": 84, "N 2p": 12, "H 1s": 4, "the rest": 1}, "shares_within_0.3_eV_of_the_conduction_band_bottom_percent": {"C 2p": 74, "N 2p": 21, "H 1s": 2, "the rest": 4}, "shares_of_the_highest_filled_state_percent": {"C 2p": 86, "N 2p": 11, "H 1s": 3, "the rest": 1}, "shares_of_the_lowest_empty_state_percent": {"C 2p": 74, "N 2p": 20, "H 1s": 2, "the rest": 4}}, "ground_state": {"method": "r²SCAN+rVV10", "program": "our DFT code", "energy_above_hull_meV_per_atom": 173, "magnetic_order": "none"}, "notes_on_the_results": {"notes": ["What a shell has below the lowest energy that is counted, as in the 2s bands of N, O and F, is left out, so its count can be short. That limit may run through a band here, so the marks and centres of N 2p may depend on it."]}, "run_times": {"this_property": ["Our DFT code, r²SCAN+rVV10 single point with density of states (74 atoms, 36 k-points, 336-point k-mesh for the density of states): 3.5 min on 16 vCPUs (Intel Xeon)."]}}